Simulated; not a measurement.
{"formula": "C2H6O2S", "space_group": "Cmcm", "property": "band gap", "method": {"name": "HSE06, without phonons or spin–orbit coupling, but for the values that name the coupling", "program": "dft", "known_error": "In our tests on crystals of molecules or rare-gas atoms, HSE06's gap was 2 to 4.6 eV narrower than our G₀W₀'s and 3.8 narrower than one measured band gap, though 0.3 above one edge of absorption."}, "structure": {"cell": {"a": 7.036, "b": 7.903, "c": 7.06}, "sites": [["C", "8f", 0, 0.2172, 0.0541], ["H", "8f", 0, 0.2963, 0.5725], ["H", "16h", 0.1275, 0.1394, 0.0607], ["O", "8g", 0.1756, 0.4519, 0.25], ["S", "4c", 0, 0.3548, 0.25]], "relaxed_in": "r²SCAN+rVV10", "starting_structure": "a measured one, of the deuterated compound, from the Crystallography Open Database"}, "values": {"band_gap_eV": 7.99, "gap_type": "direct", "valence_top_at": "Γ", "conduction_bottom_at": "Γ", "least_direct_gap_eV": 7.99, "band_gap_with_spin_orbit_eV": 7.99}, "ground_state": {"method": "r²SCAN+rVV10", "program": "dft", "energy_above_hull_meV_per_atom": 149, "band_gap_eV": 6.85, "magnetic_order": "none"}, "notes_on_the_results": {"notes": ["Spin–orbit coupling doesn't change the gap in r²SCAN on this structure, and so is taken not to change HSE06's."]}, "run_times": {"this_property": ["HSE06 single point with band energies (22 atoms, 32 k-points, bands at 1 k-point): 7 s on 16 vCPUs (AMD EPYC).", "r²SCAN single point, 2 runs (22 atoms): 5 s (60 k-points) and 9 s (192 k-points) on 4 vCPUs (AMD EPYC).", "r²SCAN single point with band energies (22 atoms, 60 k-points, bands at 79 k-points): 6 s on 16 vCPUs (AMD EPYC).", "r²SCAN single point with band energies (22 atoms, 60 k-points, bands at 4 k-points): 4 s on 4 vCPUs (AMD EPYC).", "r²SCAN+SOC single point with band energies (22 atoms, 60 k-points, with a search for the band edges over many further k-points): 10 s on 16 vCPUs (AMD EPYC).", "Together these used 7.3 vCPU-minutes.", "Of these, the runs added for a study of the band edges with spin–orbit coupling (methods run: r²SCAN, r²SCAN+SOC) used 5.5 vCPU-minutes.", "A calculation may also rest on runs that weren't added for it."]}}